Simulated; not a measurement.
{"material": "Re(0001) on Si-ended RuSi(111) (caesium chloride structure)", "family": "metal films on silicides and a germanide", "design": {"metal": "Re(0001)", "substrate": "RuSi(111):Si"}, "interface": "Re(0001) on Si-ended RuSi(111) (caesium chloride structure)", "metal_structure": "hcp", "model": "A clean film on a clean face, at 0 K. It is strained to a common cell with at least six of its atoms to a layer, and never to a smaller one or a multiple of that, even where the two lattices match, so it usually meets the face at many different sites. The work of adhesion is the work to part them, or twice the metal's surface energy if that is less. The contact angle follows from it by the Young–Dupré equation.", "method": "r²SCAN+rVV10 with PAW at 450 eV, in the DFT code. The learned potential PET-MAD searched for the face's reconstruction and the film's placing, and DFT relaxed the lowest that it found, with the ceramic's lower half held and the film's outer layers rigid. There is no dipole correction. Each material's crystal and surface energy, and an insulator's band edges, were calculated once beforehand, and aren't among this design's timed runs.", "check_against_measurements": {"summary": "No measurement of wetting was found for these crystals, so the values are unchecked. On insulating oxides and halides, the same method's changes were 0.73 J/m² off, against 0.84 for predicting none.", "properties": {}}, "warnings": ["This face's ending names its highest atoms, or an ionic crystal's highest cation, which needn't make up its whole outer plane."], "work_of_adhesion_J_per_m2": 3.95, "work_to_part_J_per_m2": 3.95, "work_to_part_before_sides_relax_J_per_m2": 4.38, "work_to_part_by_PET_MAD_J_per_m2": 3.74, "given_back_as_sides_relax_J_per_m2": {"film": 0.17, "ceramic": 0.26}, "contact_angle_degrees": 77, "metal_surface_energy_J_per_m2": 3.21, "ceramic_surface_energy_mean_of_both_faces_J_per_m2": 2.55, "first_layer_above_highest_ceramic_atom_angstrom": 1.9, "first_layer_to_nearest_ceramic_atom": {"Re–Ru": {"least_angstrom": 2.87, "mean_angstrom": 3.09, "film_atoms": 9, "film_atoms_near_the_least": 6, "near_means_within_angstrom": 0.35}, "Re–Si": {"least_angstrom": 2.34, "mean_angstrom": 2.5, "film_atoms": 9, "film_atoms_near_the_least": 9, "near_means_within_angstrom": 0.35}}, "in_the_top_angstrom_of_a_cell_of_the_bare_face": "1 Si and 1 Ru", "area_angstrom2": 58.6, "film_principal_strains": [-0.0039, -0.0039], "angle_as_laid_between_film_shortest_in_plane_bond_and_face_shortest_repeat_degrees": 0.0, "k_mesh": [4, 4, 1], "crystals": ["RuSi is indexed in Pm-3m, with a = 2.908 Å, as DFT relaxed it. It started from the Materials Project's entry mp-381, which PET-MAD relaxed first."], "structure_relaxed_by_PET_MAD": {"cell_angstrom": [[8.225, 0.0, 0.0], [4.113, 7.123, 0.0], [0.0, 0.0, 26.857]], "elements": ["Ru", "Ru", "Ru", "Ru", "Si", "Si", "Si", "Si", "Ru", "Ru", "Ru", "Ru", "Si", "Si", "Si", "Si", "Ru", "Ru", "Ru", "Ru", "Si", "Si", "Si", "Si", "Ru", "Ru", "Ru", "Ru", "Si", "Si", "Si", "Si", "Ru", "Ru", "Ru", "Ru", "Si", "Si", "Si", "Si", "Re", "Re", "Re", "Re", "Re", "Re", "Re", "Re", "Re", "Re", "Re", "Re", "Re", "Re", "Re", "Re", "Re", "Re", "Re", "Re", "Re", "Re", "Re", "Re", "Re", "Re", "Re", "Re", "Re", "Re", "Re", "Re", "Re", "Re", "Re", "Re"], "positions_angstrom": [[4.113, 2.374, 5.5], [6.169, 5.936, 5.5], [8.225, 2.374, 5.5], [10.282, 5.936, 5.5], [4.113, 7.123, 6.13], [2.056, 3.562, 6.13], [8.225, 7.123, 6.13], [6.169, 3.562, 6.13], [2.056, 1.187, 7.111], [4.113, 4.749, 7.111], [6.169, 1.187, 7.111], [8.225, 4.749, 7.111], [4.113, 2.374, 7.823], [6.169, 5.936, 7.823], [8.225, 2.374, 7.823], [10.282, 5.936, 7.823], [0.0, 0.0, 8.686], [2.056, 3.562, 8.686], [4.113, 0.0, 8.686], [6.169, 3.562, 8.686], [2.056, 1.187, 9.513], [4.088, 4.762, 9.481], [6.168, 1.16, 9.48], [8.247, 4.761, 9.48], [4.085, 2.359, 10.375], [6.167, 5.964, 10.376], [8.251, 2.358, 10.376], [10.28, 5.935, 10.304], [0.057, 0.032, 11.264], [2.055, 3.492, 11.264], [4.052, 0.031, 11.263], [6.167, 3.559, 11.094], [2.055, 1.183, 12.165], [4.071, 4.769, 11.975], [6.165, 1.143, 11.971], [8.26, 4.767, 11.976], [4.381, 2.53, 12.804], [6.165, 5.619, 12.806], [7.951, 2.528, 12.806], [10.278, 5.935, 12.64], [11.697, 6.749, 14.492], [10.278, 4.294, 14.49], [13.09, 9.058, 14.817], [8.861, 6.748, 14.493], [7.556, 4.358, 14.707], [10.281, 9.074, 14.706], [14.392, 6.798, 14.817], [13.002, 4.36, 14.706], [15.698, 9.059, 14.818], [11.633, 8.283, 16.876], [10.282, 5.93, 16.601], [8.919, 3.584, 16.874], [8.932, 8.283, 16.876], [7.569, 5.923, 16.875], [6.169, 3.555, 16.847], [14.395, 8.305, 16.992], [12.994, 5.924, 16.876], [11.643, 3.584, 16.876], [11.652, 6.721, 19.132], [10.281, 4.346, 19.132], [13.023, 9.095, 19.132], [8.91, 6.721, 19.132], [7.539, 4.346, 19.132], [10.281, 9.095, 19.132], [14.394, 6.721, 19.132], [13.023, 4.346, 19.132], [15.764, 9.095, 19.132], [11.652, 8.304, 21.357], [10.281, 5.929, 21.357], [8.91, 3.555, 21.357], [8.91, 8.304, 21.357], [7.539, 5.929, 21.357], [6.168, 3.555, 21.357], [14.394, 8.304, 21.357], [13.023, 5.929, 21.357], [11.652, 3.555, 21.357]]}, "structure_relaxed_by_DFT": {"cell_angstrom": [[8.225, 0.0, 0.0], [4.113, 7.123, 0.0], [0.0, 0.0, 26.857]], "elements": ["Ru", "Ru", "Ru", "Ru", "Si", "Si", "Si", "Si", "Ru", "Ru", "Ru", "Ru", "Si", "Si", "Si", "Si", "Ru", "Ru", "Ru", "Ru", "Si", "Si", "Si", "Si", "Ru", "Ru", "Ru", "Ru", "Si", "Si", "Si", "Si", "Ru", "Ru", "Ru", "Ru", "Si", "Si", "Si", "Si", "Re", "Re", "Re", "Re", "Re", "Re", "Re", "Re", "Re", "Re", "Re", "Re", "Re", "Re", "Re", "Re", "Re", "Re", "Re", "Re", "Re", "Re", "Re", "Re", "Re", "Re", "Re", "Re", "Re", "Re", "Re", "Re", "Re", "Re", "Re", "Re"], "positions_angstrom": [[4.113, 2.374, 5.5], [6.169, 5.936, 5.5], [8.225, 2.374, 5.5], [10.282, 5.936, 5.5], [4.113, 7.123, 6.13], [2.056, 3.562, 6.13], [8.225, 7.123, 6.13], [6.169, 3.562, 6.13], [2.056, 1.187, 7.111], [4.113, 4.749, 7.111], [6.169, 1.187, 7.111], [8.225, 4.749, 7.111], [4.113, 2.374, 7.823], [6.169, 5.936, 7.823], [8.225, 2.374, 7.823], [10.282, 5.936, 7.823], [0.0, 0.0, 8.686], [2.056, 3.562, 8.686], [4.113, 0.0, 8.686], [6.169, 3.562, 8.686], [2.057, 1.187, 9.502], [4.087, 4.764, 9.474], [6.17, 1.157, 9.473], [8.252, 4.764, 9.473], [4.086, 2.36, 10.37], [6.169, 5.968, 10.369], [8.254, 2.359, 10.369], [10.282, 5.936, 10.298], [0.062, 0.035, 11.231], [2.056, 3.491, 11.231], [4.052, 0.035, 11.231], [6.169, 3.561, 11.098], [2.058, 1.188, 12.119], [4.058, 4.781, 11.941], [6.171, 1.123, 11.938], [8.28, 4.779, 11.939], [4.413, 2.546, 12.779], [6.169, 5.59, 12.779], [7.927, 2.545, 12.778], [10.278, 5.935, 12.658], [11.682, 6.742, 14.562], [10.283, 4.318, 14.571], [13.085, 9.066, 14.782], [8.883, 6.742, 14.576], [7.556, 4.36, 14.686], [10.282, 9.081, 14.686], [14.396, 6.795, 14.782], [13.007, 4.36, 14.687], [15.706, 9.065, 14.783], [11.637, 8.301, 16.817], [10.285, 5.934, 16.659], [8.909, 3.578, 16.82], [8.929, 8.302, 16.819], [7.556, 5.922, 16.82], [6.17, 3.559, 16.813], [14.396, 8.309, 16.915], [13.011, 5.923, 16.817], [11.656, 3.578, 16.819], [11.654, 6.725, 19.11], [10.283, 4.351, 19.11], [13.024, 9.1, 19.11], [8.912, 6.725, 19.11], [7.541, 4.351, 19.11], [10.283, 9.1, 19.11], [14.395, 6.725, 19.11], [13.024, 4.351, 19.11], [15.766, 9.1, 19.11], [11.654, 8.308, 21.335], [10.283, 5.934, 21.335], [8.912, 3.559, 21.335], [8.912, 8.308, 21.335], [7.541, 5.934, 21.335], [6.17, 3.559, 21.335], [14.395, 8.308, 21.335], [13.024, 5.934, 21.335], [11.654, 3.559, 21.335]]}, "run_times": ["search of a film's placings with PET-MAD (76 atoms): 35 s on 16 vCPUs (AMD EPYC).", "r²SCAN+rVV10 relaxation of a slab, 5 runs (36 to 76 atoms): 35 to 493 s each on 16 vCPUs (AMD EPYC, Intel Xeon)."]}